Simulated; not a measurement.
{"formula": "Ba2PbB6O12", "space_group": "R-3c", "property": "orbital make-up of the electronic states", "method": {"name": "r²SCAN, with Löwdin's projections of the states", "program": "our DFT code", "known_error": "In our tests on 61 crystals, our DFT code and VASP agreed within 0.05 eV on a centre and 1 point on a share nine times in ten, but another choice of orbitals often changes a share by 10 to 60% of itself, and typically moves a centre by 0.1 eV, or by 0.3 for an early metal's d and 0.7 for a metal's p."}, "notes": ["Our DFT code projects the states on free atoms' orbitals, made orthogonal by Löwdin's method, and our own script averages over energy, so counts and shares are approximate.", "A shell's centre is the mean energy of the middle 80% of its filled states, over all its element's atoms, and its marks are the means around their 10% and 90% points. Its count includes its share of the bonds, so a formally empty shell has one too.", "What a shell has below the lowest energy that is counted, as in the 2s bands of N, O and F, is left out, so its count can be short.", "Energies are from the valence-band top, and states are counted down to −12 eV, or −17 for Ba 5p and Pb 6s. A shell may have gaps between its marks, so its centre is a mean and needn't be a level. Weight in a distant band can pull a mark far out, and the centre too.", "The shares of the highest filled and the lowest empty state are means over any states that are degenerate with them. Those within 0.3 eV can differ, since a flatter band nearby can outweigh that state.", "The rest of the states lies in shells that aren't named, such as most elements' outer s, or in no orbital, as between the atoms. Most metals' empty p shells aren't projected on, so their neighbours' counts and shares take in part of that weight.", "The empty d shell of Ba is projected on for the shares, and not for the counts.", "The d shell of Ba is wide enough to take in part of the neighbours' states, so its weight in the filled states can be too high.", "These states are calculated without spin–orbit coupling, which would split Ba 5p and Pb 6p.", "The remaining notes are on the crystal's structure and ground state.", "The gap in r²SCAN is typically 20 to 30% too narrow, by our tests.", "With spin–orbit coupling a gap in r²SCAN is usually too narrow, so it needn't be nearer the real one than the gap without."], "structure": {"cell": {"a": 7.225, "c": 37.337}, "sites": [["Ba", "12c", 0, 0, 0.1484], ["Pb", "6a", 0, 0, 0.25], ["B", "36f", 0.0389, 0.2134, 0.4599], ["O", "36f", 0.0067, 0.2638, 0.7961], ["O", "36f", 0.0372, 0.2069, 0.5413]], "relaxed_in": "r²SCAN", "starting_structure": "a calculated one from the Materials Project"}, "values": {"filled_shells": {"Ba 5p": {"electrons_per_atom": 5.9, "centre_eV": -10.78, "lower_mark_eV": -10.9, "upper_mark_eV": -9.8}, "Pb 6s": {"electrons_per_atom": 1.9, "centre_eV": -4.94, "lower_mark_eV": -7.2, "upper_mark_eV": -0.2}, "Pb 6p": {"electrons_per_atom": 0.8, "centre_eV": -3.38, "lower_mark_eV": -5.3, "upper_mark_eV": -1.9}, "B 2p": {"electrons_per_atom": 1.1, "centre_eV": -5.54, "lower_mark_eV": -8.2, "upper_mark_eV": -2.7}, "O 2p": {"electrons_per_atom": 5.0, "centre_eV": -3.51, "lower_mark_eV": -7.9, "upper_mark_eV": -1.3}}, "shares_within_0.3_eV_of_the_valence_band_top_percent": {"O 2p": 67, "Pb 6s": 24, "B 2p": 3, "Ba 5d": 2, "the rest": 4}, "shares_within_0.3_eV_of_the_conduction_band_bottom_percent": {"Pb 6p": 48, "Ba 5d": 10, "O 2p": 7, "B 2p": 5, "the rest": 30}, "shares_of_the_highest_filled_state_percent": {"O 2p": 72, "Pb 6s": 23, "B 2p": 1, "the rest": 4}, "shares_of_the_lowest_empty_state_percent": {"Pb 6p": 49, "Ba 5d": 9, "O 2p": 7, "B 2p": 6, "the rest": 29}}, "ground_state": {"method": "r²SCAN", "program": "our DFT code", "energy_above_hull_meV_per_atom": 9, "magnetic_order": "none"}, "notes_on_the_results": {"notes": ["The highest energy at which Ba 5p holds most of the states is −10.67 eV, and the next band begins 2.10 eV above that."]}, "run_times": {"this_property": ["Our DFT code, r²SCAN single point with density of states, 2 runs (42 atoms, 4×4×4 k-mesh, 9×9×9 k-mesh for the density of states): 64 to 74 s each on 16 vCPUs (AMD EPYC).", "Of these, the runs added for the analysis of the shells (methods run: r²SCAN) used 17 vCPU-minutes.", "Of these, the runs added for the analysis of the band edges (methods run: r²SCAN) used 20 vCPU-minutes.", "A calculation may also rest on runs that weren't added for it."]}}